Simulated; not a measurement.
{"formula": "RbAcSn2Cl8", "space_group": "P-1", "property": "orbital make-up of the electronic states", "method": {"name": "r²SCAN+rVV10, with Löwdin's projections of the states", "program": "our DFT code", "known_error": "In our tests on 61 crystals, our DFT code and VASP agreed within 0.05 eV on a centre and 1 point on a share nine times in ten, but another choice of orbitals often changes a share by 10 to 60% of itself, and typically moves a centre by 0.1 eV, or by 0.3 for an early metal's d and 0.7 for a metal's p."}, "notes": ["Our DFT code projects the states on free atoms' orbitals, made orthogonal by Löwdin's method, and our own script averages over energy, so counts and shares are approximate.", "A shell's centre is the mean energy of the middle 80% of its filled states, over all its element's atoms, and its marks are the means around their 10% and 90% points. Its count includes its share of the bonds, so a formally empty shell has one too.", "Energies are from the valence-band top, and states are counted down to −12 eV, or −17 for Rb 4p, Ac 6d, Sn 5s, Sn 5p and Cl 3p. A shell may have gaps between its marks, so its centre is a mean and needn't be a level. Weight in a distant band can pull a mark far out, and the centre too.", "The shares of the highest filled and the lowest empty state are means over any states that are degenerate with them. Those within 0.3 eV can differ, since a flatter band nearby can outweigh that state.", "The rest of the states lies in shells that aren't named, such as most elements' outer s, or in no orbital, as between the atoms. Most metals' empty p shells aren't projected on, so their neighbours' counts and shares take in part of that weight.", "The d shell of Ac is wide enough to take in part of the neighbours' states, so its weight in the filled states can be too high.", "The f shell of Ac is empty in the free atom, so its count is mixed in from other states, and its weight in the filled states depends much on the projection.", "These states are calculated without spin–orbit coupling, which would split Rb 4p and Sn 5p.", "The remaining notes are on the crystal's structure and ground state.", "The gap of a halide in r²SCAN+rVV10 is typically 25 to 35% too narrow, by our tests."], "caution": "The crystal's structure or ground state is in some doubt; see the notes after the results.", "values": {"filled_shells": {"Rb 4p": {"electrons_per_atom": 6.0, "centre_eV": -9.47, "lower_mark_eV": -9.6, "upper_mark_eV": -9.4}, "Ac 6d": {"electrons_per_atom": 1.5, "centre_eV": null, "lower_mark_eV": null, "upper_mark_eV": -1.6}, "Ac 5f": {"electrons_per_atom": 0.4, "centre_eV": -2.06, "lower_mark_eV": -4.1, "upper_mark_eV": -0.9}, "Sn 5s": {"electrons_per_atom": 1.8, "centre_eV": -4.18, "lower_mark_eV": -7.8, "upper_mark_eV": -0.2}, "Sn 5p": {"electrons_per_atom": 1.5, "centre_eV": null, "lower_mark_eV": null, "upper_mark_eV": -0.5}, "Cl 3p": {"electrons_per_atom": 5.4, "centre_eV": -2.12, "lower_mark_eV": -3.8, "upper_mark_eV": -0.9}}, "shares_within_0.3_eV_of_the_valence_band_top_percent": {"Cl 3p": 59, "Sn 5s": 27, "Sn 5p": 11, "Ac 6d": 1, "Ac 5f": 1, "the rest": 2}, "shares_within_0.3_eV_of_the_conduction_band_bottom_percent": {"Sn 5p": 55, "Ac 6d": 17, "Cl 3p": 11, "Sn 5s": 2, "Ac 5f": 1, "the rest": 14}, "shares_of_the_highest_filled_state_percent": {"Cl 3p": 60, "Sn 5s": 28, "Sn 5p": 10, "Ac 5f": 1, "the rest": 1}, "shares_of_the_lowest_empty_state_percent": {"Sn 5p": 54, "Cl 3p": 15, "Sn 5s": 5, "Ac 6d": 5, "the rest": 21}}, "structure": {"cell": {"a": 6.085, "b": 7.418, "c": 9.476, "alpha": 60.02, "beta": 66.51, "gamma": 83.22}, "sites": [["Rb", "1a", 0, 0, 0], ["Ac", "1b", 0, 0, 0.5], ["Sn", "2i", 0.5399, 0.5456, 0.2275], ["Cl", "2i", 0.3267, 0.9283, 0.2197], ["Cl", "2i", 0.2418, 0.3471, 0.5456], ["Cl", "2i", 0.3015, 0.8272, 0.7107], ["Cl", "2i", 0.202, 0.4465, 0.1732]], "relaxed_in": "r²SCAN+rVV10", "starting_structure": "a calculated one from the Alexandria database"}, "ground_state": {"method": "r²SCAN+rVV10", "program": "our DFT code", "energy_above_hull_meV_per_atom": 78, "magnetic_order": "none"}, "notes_on_the_results": {"notes": ["Part of Ac 6d lies far down, among the s bands, which pull its lower mark down to −14.4 eV, and can pull its centre too, which comes out at −5.10 eV, so neither is given as a value.", "Part of Sn 5p lies far down, among the s bands, which pull its lower mark down to −14.6 eV, and can pull its centre too, which comes out at −4.23 eV, so neither is given as a value.", "The highest energy at which Rb 4p holds most of the states is −9.36 eV, and the next band begins 3.05 eV above that.", "The remaining notes are on the crystal's structure and ground state.", "The crystal's relaxation moved far from the starting structure."]}, "run_times": {"this_property": ["Our DFT code, r²SCAN+rVV10 single point with density of states (12 atoms, 80 k-points, 640-point k-mesh for the density of states): 91 s on 16 vCPUs (Intel Xeon)."]}}